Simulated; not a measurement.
{"formula": "Y3Ge6N11", "space_group": "P4bm", "property": "effective masses", "method": {"name": "r²SCAN without spin–orbit coupling or phonons, as the bare bands' conductivity masses, averaged over each edge's carriers at 300 K", "program": "The DFT code and BoltzTraP2 26.3.1", "known_error": "In our tests against HSE06 with spin–orbit coupling, r²SCAN's mean masses were 8% off for the electrons of 12 semiconductors and 13% off for the holes of nine, which were mostly too light."}, "notes": ["A carrier's mass is the harmonic mean over directions.", "The distance to the next band is the least at one k-point, among the states within 0.1 eV of the edge.", "The remaining notes are on the crystal's structure and ground state.", "The gap in r²SCAN is typically 20 to 30% too narrow, by our tests."], "values": {"electron_mass_mₑ": 0.7, "electron_masses_by_direction_mₑ": {"in the ab plane": 0.64, "along c": 0.87}, "electron_density_of_states_mass_mₑ": 0.63, "effective_density_of_conduction_states_at_300_K_per_cm3": 1.3e+19, "conduction_bottom_at": "Γ", "distance_to_the_next_conduction_band_eV": 0.1, "hole_mass_mₑ": 2.4, "hole_masses_by_direction_mₑ": {"in the ab plane": 4.0, "along c": 1.3}, "hole_density_of_states_mass_mₑ": 2.7, "effective_density_of_valence_states_at_300_K_per_cm3": 1.1e+20, "valence_top_at": "Z", "distance_to_the_next_valence_band_eV": 0.0}, "structure": {"cell": {"a": 10.261, "c": 5.107}, "sites": [["Y", "2a", 0, 0, 0], ["Y", "4c", 0.1824, 0.6824, 0.0075], ["Ge", "4c", 0.379, 0.879, 0.0792], ["Ge", "8d", 0.0799, 0.2071, 0.5624], ["N", "2b", 0.5, 0, 0.1345], ["N", "4c", 0.3506, 0.8506, 0.726], ["N", "8d", 0.0795, 0.8165, 0.7082], ["N", "8d", 0.0857, 0.2123, 0.2026]], "relaxed_in": "r²SCAN", "starting_structure": "a calculated one from the Materials Project"}, "ground_state": {"method": "r²SCAN", "program": "dft", "energy_above_hull_meV_per_atom": 34, "magnetic_order": "none"}, "run_times": {"this_property": ["r²SCAN single point with band energies, 5 runs (40 atoms, 24 k-points): from 22 s (bands at 21 k-points) to 2.5 min (bands at 320 k-points) on 16 vCPUs (AMD EPYC), summing to 7.8 min.", "BoltzTraP2, band interpolation and Boltzmann transport (40 atoms, 9 bands, 236 irreducible k-points): 4 s on 4 vCPUs (Intel Xeon).", "Together these used 2.1 vCPU-hours."]}}